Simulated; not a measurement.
{"formula": "Sc4GeSe3", "space_group": "I4/mmm", "property": "surface energy and work function", "of": {"face": "(0 0 1)", "terminations": ["Sc2GeSe, with Sc at 2.64 Å beneath it as cut", "Sc, with 2 Se at 0.11 Å beneath it as cut"]}, "method": {"name": "r²SCAN on a slab", "program": "dft", "known_error": "In our r²SCAN tests, work functions were 0.2 eV too low on average and up to 0.7 (37 faces of 16 crystals), and five elements' mean surface energies within 21% of measurement; compounds' are untested."}, "notes": ["The surface stress is rough: in our test on one face of a metal, it went from 0.8 to 1.9 N/m with the mesh and the thickness.", "The cut breaks 10.1 Sc–Se (2.75 to 2.86 Å) and 3.4 Sc–Ge (2.64 Å) bonds per nm², for the two new faces together.", "The slab's two sides differ, so its energy and stress are their means, and any pair of numbers is in the order of the terminations.", "The slab is bare and stoichiometric. A learned potential (PET-OMat) chose its cut and starting positions, from which r²SCAN relaxed it, with its middle held. A reconstruction may have been missed, and no other thickness was tried."], "values": {"mean_surface_energy_J_per_m2": 0.65, "work_function_eV": [3.64, 2.94], "mean_tensile_surface_stress_averaged_over_directions_N_per_m": 1.7, "outer_atoms_move_out_from_slab_middle_A": [{"Sc": -0.14, "Ge": 0.12, "Se": 0.03}, {"Sc": -0.36}]}, "structure": {"cell": {"a": 5.463, "c": 11.009}, "sites": [["Sc", "4c", 0, 0.5, 0], ["Sc", "4e", 0, 0, 0.2401], ["Ge", "2a", 0, 0, 0], ["Se", "2b", 0, 0, 0.5], ["Se", "4d", 0, 0.5, 0.25]], "relaxed_in": "r²SCAN", "starting_structure": "a calculated one from the Alexandria database", "slab": {"atoms": 24, "thickness_A": 16.5, "surface_cell": {"a": 5.46, "b": 5.46, "gamma": 90.0}}}, "ground_state": {"method": "r²SCAN", "program": "dft", "energy_above_hull_meV_per_atom": 0, "magnetic_order": "none"}, "run_times": {"this_property": ["The learned potential PET-OMat, first guess at the structure, which DFT may not use (8 atoms): 9 s on 4 vCPUs (AMD EPYC).", "The learned potential PET-OMat, screening and relaxations of candidate slabs, 3 runs (at most 112 atoms): from 30 s (1 face) to 76 s (12 faces) on 16 vCPUs, summing to 2.5 min.", "r²SCAN relaxation in a fixed cell, 4 runs (cell with vacuum): from 25 s (24 atoms, 49 k-points, 5 steps) to 51 s (48 atoms, 21 k-points, 4 steps) on 16 vCPUs (AMD EPYC), summing to 2.3 min.", "r²SCAN single point, 6 runs: from 26 s (24 atoms, 100 k-points, cell with vacuum) to 77 s (48 atoms, 50 k-points, cell with vacuum) on 16 vCPUs (AMD EPYC), summing to 4.3 min.", "r²SCAN single point, 2 runs (8 atoms): 49 s (1,200 k-points) and 56 s (1,400 k-points) on 4 vCPUs (AMD EPYC).", "Together these used 2.5 vCPU-hours.", "These runs were for 4 cuts of its faces together."]}}